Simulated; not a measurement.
{"formula": "BiB3O6", "space_group": "C2", "property": "the electronic and static permittivities, Born charges and optical vibrations at Γ", "method": {"name": "the dielectric response, starting from the crystal as relaxed in r²SCANh", "program": "our DFT code", "run_in": "r²SCANh", "as_run": ["Our DFT code calculated the response to a field and the vibrations at Γ by perturbation theory in r²SCANh, for the relaxed crystal. The force constants come from a coarser k-mesh than usual, and are corrected by the change that r²SCAN shows between the two."], "by_quantity": ["birefringence: r²SCANh, of the electrons alone, at long wavelengths; in size", "refractive index: r²SCANh, of the electrons alone, at long wavelengths"], "in_general": "Perturbation theory gives the electronic permittivity and, except in most magnets, the Born charges. Where it can't take the ground state's functional, another stands in. Harmonic vibrations give the ions' part. Against measurements, r²SCAN's electronic permittivity was typically 5% off (HSE06's 2%), at worst 31% high or 66% low, and the top frequency 3%. Across 120 crystals, r²SCAN's static permittivity was typically 4% off below 20, and 21% above. Our DFT code gives the electrons' response and force constants. A repeat uses VASP. Our own scripts take slopes where runs give only forces or Berry phases, impose symmetry and sum rules, find the modes, and apply Gonze and Lee's formulas."}, "notes": ["Our DFT code calculated the response to a field and the vibrations at Γ by perturbation theory in r²SCANh, for the relaxed crystal. The force constants come from a coarser k-mesh than usual, and are corrected by the change that r²SCAN shows between the two."], "structure": {"cell": {"a": 7.073, "b": 5.069, "c": 6.528, "beta": 105.3}, "sites": [["Bi", "2a", 0, 0, 0], ["B", "2b", 0, 0.7159, 0.5], ["B", "4c", 0.2484, 0.5596, 0.3052], ["O", "4c", 0.0927, 0.8907, 0.6831], ["O", "4c", 0.1479, 0.5501, 0.4522], ["O", "4c", 0.2076, 0.7042, 0.1227]], "relaxed_in": "r²SCANh", "starting_structure": "a measured one from the Crystallography Open Database"}, "values": {"electronic_permittivity": 3.21, "static_permittivity": 8.4, "refractive_index": 1.792, "birefringence": 0.156, "lowest_optical_vibration_at_Γ_in_cm⁻¹": 136, "highest_vibration_at_Γ_without_the_longitudinal_shift_in_cm⁻¹": 1494, "highest_vibration_at_Γ_with_the_longitudinal_shift_in_cm⁻¹": 1546}, "notes_on_the_results": {"notes": ["Electronic permittivity ε∞, with the ions held: 3.00 along b, and from 3.07 to 3.57 in the plane of a and c, with a mean of 3.21. Well below the gap and above the vibrations, the mean gives a refractive index of 1.792, and the birefringence is 0.156.", "Born charges in e, as means over directions: Bi +4.11 (principal values +3.48, +3.62 and +5.22), B1 +2.84 (principal values +2.59, +2.75 and +3.17), B2 +2.24 (principal values +0.95, +2.75 and +3.03), O1 −2.02 (principal values −2.88, −2.33 and −0.84), O2 −1.75 (principal values −2.97, −1.35 and −0.93), O3 −1.95 (principal values −3.26, −1.84 and −0.74).", "Static permittivity, with the ions free and the cell held: 5.46 along b, and from 6.85 to 12.9 in the plane of a and c, with a mean of 8.40. Of the 5.19 that the ions add to the mean, 1.18 comes from the vibration at 136 cm⁻¹ (kinetic energy 54% O, 32% Bi and 15% B), 1.09 from that at 170 cm⁻¹ (61% O, 29% Bi and 10% B) and 0.85 from that at 142 cm⁻¹ (78% O, 12% Bi and 11% B). The polar vibrations' mean frequency, weighted by what each adds and taken over inverse squares, is 182 cm⁻¹.", "Optical vibrations at Γ, without the longitudinal shift, run from 136 to 1494 cm⁻¹, and number 27. The lowest one's kinetic energy is 54% O, 32% Bi and 15% B, and the highest one's 68% B and 32% O. With the field that a long polar wave brings, the highest frequency in any direction is 1546 cm⁻¹."]}, "run_times": {"this_calculation": ["Our DFT code, r²SCANh DFPT Γ-point phonons with their ground state (10 atoms, 48 k-points): 8.7 min on 16 vCPUs (AMD EPYC).", "Our DFT code, r²SCAN DFPT Γ-point phonons with their ground state, 2 runs (10 atoms): 63 s (96 k-points) and 68 s (48 k-points) on 16 vCPUs.", "Our DFT code, r²SCANh single point (10 atoms, 30 k-points): 15 s on 16 vCPUs (AMD EPYC).", "Our DFT code, r²SCANh DFPT permittivity and Born charges with their ground state, 2 runs (10 atoms): 1.8 min (30 k-points) and 4.6 min (108 k-points) on 16 vCPUs (Intel Xeon).", "Together these used 4.7 vCPU-hours."]}}